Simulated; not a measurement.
{"guest": "Mo", "face": "TiN(100)", "about": "Mo in place of Ti, from the face inwards. That bears on whether it gathers at the face of a growing film of TiN, or is buried in it.", "method": "Plane-wave PAW DFT in VASP 6.6.1, with its usual datasets at 450 eV. rev-vdW-DF2 made the structures, from the proposals of the learned potential PET-MAD. RPBE, BEEF-vdW and r²SCAN+rVV10 are single points on those, with all lengths scaled to each one's own lattice. The face is an ideal one, in a small cell with no other defect, and energies are electronic unless they say otherwise. The slab is Ti48N48, 10.6 Å thick with its lowest 32 atoms held, in a cell of 0.72 nm² by 24.1 Å. Its k-mesh is 3×3 for structures and 4×4 shifted for energies, which are extrapolated from a Gaussian smearing of 0.2 eV, and have a dipole correction. The slab's runs have no spin, and each state was tested for a magnet from one start in rev-vdW-DF2. Against rev-vdW-DF2's, lengths are +1.1% in RPBE, +0.6% in BEEF-vdW, +0.0% in r²SCAN+rVV10. The guest is counted from solid Mo, and the atom that it replaces from solid Ti, which needn't be in equilibrium with this compound.", "search": "One Ti atom was replaced in each of 3 of its planes. At each site, PET-MAD relaxed 32 starts up to 1.5 Å off the site, and DFT the lowest one or two that stayed within 2.4 Å of it and left the other atoms on theirs. Any structure in which whole planes of the film had slid was set aside, even if lower, since these values are for the unfaulted film. The guest may be lower between the atoms, on top of the face, or where a neighbour has filled the site, none of which is sought here, and nor is any barrier.", "known_errors": ["Our check against measurements, mostly quoted ones, had only lone atoms in pure metals, with no halogen and only two on a lattice site. It added the interstitials' zero-point energies. For the deepest H's energy against the enthalpy of solution in the bulk, in 14 cases (H), rev-vdW-DF2 was off by a mean 0.11 eV (24% of their mean size), and by 21% in the changes between them, which met our mark. The first figure is 42% in RPBE, 52% in BEEF-vdW and 23% in r²SCAN+rVV10. For the face's state against the deepest, beside the enthalpy of segregation, in 15 cases (C, S, Si and H), rev-vdW-DF2 was off by a mean 0.29 eV (23% of their mean size), and by 56% in the changes between them, which missed our mark. The first figure is 25% in RPBE, 25% in BEEF-vdW and 30% in r²SCAN+rVV10. Those on a lattice site were off by 0.70 eV (50%) and 0.75 eV (79%), against measurements that we had marked beforehand as weak.", "In random samples, the differences between a case's states and tops moved by a mean 0.01 eV (1% of their mean size) and at most 0.10 eV, in 174 cases, with two more k-points each way in rev-vdW-DF2. Lone atoms' formation energies then moved by a mean 0.01 eV (1% of their mean size) and at most 0.14 eV, in 171 cases. The Bader charges' grid wasn't tested.", "Our DFT code, a second code with its own datasets, differed on the energies between states and tops by a mean 0.02 eV (1% of their mean size) and at most 0.14 eV, in 122 cases, and in r²SCAN+rVV10 by a mean 0.02 eV (1% of their mean size) and at most 0.15 eV, in 122 cases. It didn't repeat the formation energies.", "On lattice sites, a larger slab moved those differences in rev-vdW-DF2 by a mean 0.11 eV (13% of their mean size) and at most 0.53 eV, in 18 cases, and the formation energies by a mean 0.09 eV (5% of their mean size) and at most 0.59 eV, in 20 cases.", "Between the atoms, a larger slab moved those differences in rev-vdW-DF2 by a mean 0.08 eV (4% of their mean size) and at most 0.37 eV, in 9 cases, and the formation energies by a mean 0.05 eV (4% of their mean size) and at most 0.20 eV, in 9 cases.", "With three times the starts, on the same potential, 1 of 119 states and 1 of 15 tops were new or over 0.05 eV lower."], "sites": [{"site_under_the_outermost_atoms_Å": 0.2, "the_guest_lies": "in the site", "formation_energy_eV": {"rev-vdW-DF2": 2.96, "RPBE": 2.83, "BEEF-vdW": 2.91, "r²SCAN+rVV10": 3.18, "range": "0.35 eV, 12% of their mean size", "signs": "agree"}, "energy_over_that_at_4.2_Å_eV": {"signs": "agree"}, "in_rev-vdW-DF2": {"move_off_the_site_Å": 0.06, "height_over_the_clean_face's_outermost_atoms_Å": -0.23, "nearest_neighbours_Å": {"N": [2.01, 2.17, 2.17, 2.17, 2.17], "Ti": [2.87, 2.87, 2.87, 2.87, 2.98, 2.98, 2.98, 2.98]}, "bader_charge_e": 1.37, "largest_move_of_a_film_atom_Å": 0.09, "it_and_its_neighbours_Å": "Mo 0.00 0.00 -0.23; N 0.00 0.00 -2.24; N -2.15 0.00 0.03; N 0.00 -2.15 0.03; N 0.00 2.15 0.03; N 2.15 0.00 0.03; Ti -2.11 0.00 -2.18; Ti 0.00 -2.11 -2.18; Ti 0.00 2.11 -2.18; Ti 2.11 0.00 -2.18; Ti -2.10 -2.10 -0.17; Ti -2.10 2.10 -0.17; Ti 2.10 -2.10 -0.17; Ti 2.10 2.10 -0.17"}}, {"site_under_the_outermost_atoms_Å": 2.2, "the_guest_lies": "in the site", "formation_energy_eV": {"rev-vdW-DF2": 2.89, "RPBE": 2.78, "BEEF-vdW": 2.84, "r²SCAN+rVV10": 3.08, "range": "0.30 eV, 10% of their mean size", "signs": "agree"}, "energy_over_that_at_4.2_Å_eV": {"signs": "agree"}, "in_rev-vdW-DF2": {"move_off_the_site_Å": 0.07, "height_over_the_clean_face's_outermost_atoms_Å": -2.13, "nearest_neighbours_Å": {"N": [2.15, 2.15, 2.15, 2.15, 2.19, 2.26], "Ti": [2.88, 2.88, 2.88, 2.88, 2.98, 2.99, 2.99, 2.99, 3.0, 3.0, 3.0, 3.0]}, "bader_charge_e": 1.29, "largest_move_of_a_film_atom_Å": 0.13, "it_and_its_neighbours_Å": "Mo 0.00 0.00 -2.13; N 0.00 2.15 -2.14; N 2.15 0.00 -2.14; N -2.15 0.00 -2.14; N 0.00 -2.15 -2.14; N 0.00 0.00 -4.32; N 0.00 0.00 0.13; Ti 0.00 2.10 -0.16; Ti 2.10 0.00 -0.16; Ti -2.11 0.00 -0.16; Ti 0.00 -2.11 -0.16; Ti 2.11 2.11 -2.20; Ti -2.11 2.11 -2.20; Ti 2.11 -2.11 -2.20; Ti -2.11 -2.11 -2.20; Ti 0.00 2.12 -4.25; Ti 2.12 0.00 -4.25; Ti -2.12 0.00 -4.25; Ti 0.00 -2.12 -4.25"}}, {"site_under_the_outermost_atoms_Å": 4.2, "the_guest_lies": "in the site", "formation_energy_eV": {"rev-vdW-DF2": 3.16, "RPBE": 3.07, "BEEF-vdW": 3.12, "r²SCAN+rVV10": 3.39, "range": "0.32 eV, 10% of their mean size", "signs": "agree"}, "in_rev-vdW-DF2": {"move_off_the_site_Å": 0.03, "height_over_the_clean_face's_outermost_atoms_Å": -4.21, "nearest_neighbours_Å": {"N": [2.15, 2.15, 2.16, 2.16, 2.16, 2.16], "Ti": [2.92, 2.92, 2.92, 2.92, 2.99, 2.99, 2.99, 2.99, 3.04, 3.04, 3.04, 3.04]}, "bader_charge_e": 1.4, "largest_move_of_a_film_atom_Å": 0.09, "it_and_its_neighbours_Å": "Mo 0.00 0.00 -4.21; N 2.15 0.00 -4.30; N 0.00 2.15 -4.30; N 0.00 -2.15 -4.30; N -2.15 0.00 -4.30; N 0.00 0.00 -2.06; N 0.00 0.00 -6.38; Ti -2.12 0.00 -2.21; Ti 0.00 -2.12 -2.21; Ti 2.12 0.00 -2.21; Ti 0.00 2.12 -2.21; Ti -2.11 -2.11 -4.24; Ti -2.11 2.11 -4.24; Ti 2.11 -2.11 -4.24; Ti 2.11 2.11 -4.24; Ti 0.00 -2.12 -6.39; Ti -2.12 0.00 -6.39; Ti 0.00 2.13 -6.39; Ti 2.13 0.00 -6.39"}}], "doubts": ["Some of these results are doubtful; see the notes after them."], "notes_on_the_results": {"doubts": ["The state at 0.2 Å may be a magnet, as its test with spin gave no usable energy."]}, "run_times": ["rev-vdW-DF2 single points on a crystal at several volumes in VASP, 3 runs (1 to 2 atoms): 353 to 539 s each on 16 vCPUs (AMD EPYC).", "RPBE single points on a crystal at several volumes in VASP, 3 runs (1 to 2 atoms): 25 to 63 s each on 16 vCPUs (AMD EPYC).", "BEEF-vdW single points on a crystal at several volumes in VASP, 3 runs (1 to 2 atoms): 399 to 542 s each on 16 vCPUs (AMD EPYC).", "r²SCAN+rVV10 single points on a crystal at several volumes in VASP, 3 runs (1 to 2 atoms): 94 to 160 s each on 16 vCPUs (AMD EPYC).", "a search with the learned potential PET-MAD, 4 runs (96 atoms): 50 to 81 s each on 16 vCPUs (AMD EPYC).", "rev-vdW-DF2 relaxation of a slab in VASP, with the learned potential PET-MAD choosing the steps, 5 runs (96 atoms): 2,090 to 4,215 s each on 16 vCPUs (AMD EPYC).", "rev-vdW-DF2 single point on a slab in VASP, with Bader's charges by critic2, 4 runs (96 atoms): 905 to 1,917 s each on 16 vCPUs (AMD EPYC, Intel Xeon).", "RPBE, BEEF-vdW and r²SCAN+rVV10 single points on a slab in VASP, 4 runs (96 atoms): 3,842 to 6,830 s each on 16 vCPUs (AMD EPYC, Intel Xeon).", "rev-vdW-DF2 test for spin in VASP, 4 runs (96 atoms): 6,186 to 16,120 s each on 16 vCPUs (AMD EPYC, Intel Xeon)."]}